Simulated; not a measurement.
{"formula": "Ta4FeP", "space_group": "P4/mcc", "property": "surface energy and work function", "of": {"face": "(0 0 1)", "terminations": ["FeP, with 4 Ta at 1.24 Å beneath it as cut", "4 Ta, with FeP at 1.24 Å beneath it as cut"]}, "method": {"name": "r²SCAN on a slab", "program": "dft", "known_error": "In our r²SCAN tests on four faces of Fe and Ni, work functions were 0.25 to 1.0 eV too low, and Fe's mean surface energy matched measurement; other magnets' are untested."}, "notes": ["The slab was started in the crystal's magnetic order, and no other was tried at the face.", "The surface stress is rough: in our test on one face of a metal, it went from 0.8 to 1.9 N/m with the mesh and the thickness.", "The moments are sizes, for each element's outermost atoms, however deep those lie. Each is within a sphere whose radius is about 0.4 of its atom's shortest bond, so a change in that bond at the face changes the value by that alone.", "The slab's two sides differ, so its energy and stress are their means, and any pair of numbers is in the order of the terminations.", "The slab is bare and stoichiometric. A learned potential (PET-OMat) chose its cut and starting positions, from which r²SCAN relaxed it, with its middle held. A reconstruction may have been missed, and no other thickness was tried.", "The values leave out spin–orbit coupling.", "The remaining notes are on the crystal's structure and ground state.", "A real form can lie above another if it is made at high pressure or temperature. DFT can also misrank two forms, as r²SCAN puts rutile above anatase, and hcp Co above bcc.", "r²SCAN puts the magnetic metals Cr, Fe and Co too low in energy beside many of their compounds, so one that has been made can seem unstable, most of all where that element is among its competing phases.", "r²SCAN can give a metal moments that are too large, or that the real one lacks, and can choose the wrong order."], "caution": "The crystal's structure or ground state is in some doubt; see the notes after the results.", "values": {"mean_surface_energy_J_per_m2": 2.53, "work_function_eV": [4.39, 4.41], "mean_tensile_surface_stress_averaged_over_directions_N_per_m": 2.9, "outer_atoms_move_out_from_slab_middle_A": [{"P": -0.11, "Fe": 0.0}, {"Ta": -0.16}], "moment_within_spheres_of_topmost_atoms_μB": [{"Fe": 2.6}, {"Fe": 0.17}], "their_moment_within_spheres_in_the_crystal_μB": [{"Fe": 1.39}, {"Fe": 1.39}]}, "structure": {"cell": {"a": 6.153, "c": 4.949}, "sites": [["Ta", "8m", 0.159, 0.3335, 0], ["Fe", "2a", 0, 0, 0.25], ["P", "2c", 0.5, 0.5, 0.25]], "relaxed_in": "r²SCAN", "starting_structure": "a calculated one from the Materials Project", "slab": {"atoms": 72, "thickness_A": 14.8, "surface_cell": {"a": 8.7, "b": 8.7, "gamma": 90.0}}}, "ground_state": {"method": "r²SCAN", "program": "dft", "energy_above_hull_meV_per_atom": 148, "magnetic_order": "antiferromagnetic", "kind_of_order_is_decided_in_this_method": false}, "notes_on_the_results": {"notes": ["The cut breaks 31.7 Ta–Ta (2.90 to 3.21 Å), 10.6 Ta–Fe (2.59 Å), 10.6 Ta–P (2.64 Å), 2.6 Fe–Fe (2.47 Å) and 2.6 P–P (2.47 Å) bonds per nm², for the two new faces together.", "Another cut of this face gives 2.48 J/m².", "The remaining notes are on the crystal's structure and ground state.", "The crystal lies 148 meV per atom above another structure of this formula, one from our own calculations in space group P4/nbm.", "The magnetic order is undecided, since the lowest states are too close to rank with confidence."]}, "run_times": {"this_property": ["The learned potential PET-OMat, first guess at the structure, which DFT may not use (24 atoms): 8 s on 4 vCPUs (AMD EPYC).", "The learned potential PET-OMat, screening and relaxations of candidate slabs, 4 runs: from 10 s (at most 115 atoms) to 1.9 min (at most 96 atoms, 8 faces) on 16 vCPUs, summing to 4.0 min.", "r²SCAN relaxation in a fixed cell, 7 runs (spin-polarised, cell with vacuum): from 2.8 min (48 atoms, 24 k-points, 7 steps) to 14 min (72 atoms, 25 k-points, 7 steps) on 16 vCPUs (AMD EPYC), summing to 39 min.", "r²SCAN single point, 9 runs: from 44 s (24 atoms, 686 k-points, spin-polarised) to 11 min (72 atoms, 49 k-points, spin-polarised, cell with vacuum) on 16 vCPUs (AMD EPYC), summing to 32 min.", "Together these used 20 vCPU-hours.", "These runs were for 6 cuts of its faces together."]}}